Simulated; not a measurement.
{"formula": "ZrO2", "space_group": "Pnma", "property": "orbital make-up of the electronic states", "method": {"name": "r²SCAN, with Löwdin's projections of the states", "program": "our DFT code", "known_error": "In our tests on 61 crystals, our DFT code and VASP agreed within 0.05 eV on a centre and 1 point on a share nine times in ten, but another choice of orbitals often changes a share by 10 to 60% of itself, and typically moves a centre by 0.1 eV, or by 0.3 for an early metal's d and 0.7 for a metal's p."}, "notes": ["Our DFT code projects the states on free atoms' orbitals, made orthogonal by Löwdin's method, and our own script averages over energy, so counts and shares are approximate.", "A shell's centre is the mean energy of the middle 80% of its filled states, over all its element's atoms, and its marks are the means around their 10% and 90% points. Its count includes its share of the bonds, so a formally empty shell has one too.", "What a shell has below the lowest energy that is counted, as in the 2s bands of N, O and F, is left out, so its count can be short.", "Energies are from the valence-band top, and states are counted down to −12 eV. A shell may have gaps between its marks, so its centre is a mean and needn't be a level. Weight in a distant band can pull a mark far out, and the centre too.", "The shares of the highest filled and the lowest empty state are means over any states that are degenerate with them. Those within 0.3 eV can differ, since a flatter band nearby can outweigh that state.", "The rest of the states lies in shells that aren't named, such as most elements' outer s, or in no orbital, as between the atoms. Most metals' empty p shells aren't projected on, so their neighbours' counts and shares take in part of that weight.", "The remaining notes are on the crystal's structure and ground state.", "A real form can lie above another if it is made at high pressure or temperature. DFT can also misrank two forms, as r²SCAN puts rutile above anatase, and hcp Co above bcc.", "The gap in r²SCAN is typically 20 to 30% too narrow, by our tests."], "structure": {"cell": {"a": 7.677, "b": 3.446, "c": 5.418}, "sites": [["Zr", "4c", 0.1693, 0.25, 0.1446], ["O", "4c", 0.3565, 0.25, 0.8703], ["O", "4c", 0.3901, 0.25, 0.392]], "relaxed_in": "r²SCAN", "starting_structure": "a calculated one from the Alexandria database"}, "values": {"filled_shells": {"Zr 4d": {"electrons_per_atom": 1.7, "centre_eV": -3.11, "lower_mark_eV": -4.3, "upper_mark_eV": -1.2}, "O 2p": {"electrons_per_atom": 4.9, "centre_eV": -2.09, "lower_mark_eV": -4.0, "upper_mark_eV": -0.5}}, "shares_within_0.3_eV_of_the_valence_band_top_percent": {"O 2p": 95, "Zr 4d": 3, "the rest": 2}, "shares_within_0.3_eV_of_the_conduction_band_bottom_percent": {"Zr 4d": 85, "O 2p": 12, "the rest": 3}, "shares_of_the_highest_filled_state_percent": {"O 2p": 97, "Zr 4d": 1, "the rest": 2}, "shares_of_the_lowest_empty_state_percent": {"Zr 4d": 98, "O 2p": 1, "the rest": 1}}, "ground_state": {"method": "r²SCAN", "program": "our DFT code", "energy_above_hull_meV_per_atom": 27, "magnetic_order": "none"}, "notes_on_the_results": {"notes": ["The remaining notes are on the crystal's structure and ground state.", "The crystal lies 27 meV per atom above another structure of this formula, a measured one (COD 2300296) in space group P2_1/c."]}, "run_times": {"this_property": ["Our DFT code, r²SCAN single point with density of states (12 atoms, 140 k-points, 1,280-point k-mesh for the density of states): 13 s on 16 vCPUs (AMD EPYC)."]}}